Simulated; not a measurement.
{"pair": "Ni–W", "atomic_numbers": [28, 74], "series": ["Short-range repulsion between Ni and another atom", "Short-range repulsion between W and another atom"], "about": "The energy of two neutral atoms as they're pushed together, over that of the separate atoms in the same method. It sets how an ion scatters and slows in plasma etching, sputtering and implantation. Each value is that of the lowest electronic state found with the nuclei at rest. A real collision can be too fast to stay in that state, and can eject electrons, and in a solid the neighbours change the last few eV.", "method": "All-electron calculations in PySCF, spin-unrestricted, with scalar relativity (spin-free X2C), Gaussian nuclei, density fitting and no spin–orbit coupling. The basis is Dyall's uncontracted all-electron triple-zeta one, to which we added even-tempered diffuse functions, and d and f functions in its gaps. It has no counterpoise correction. Of the functionals, r²SCAN is the main one, and only ωB97M-V has a term for dispersion.", "search": "At each distance r²SCAN searched the spins and the numbers of filled σ, π, δ and φ orbitals, in the like double-zeta basis, with real orbitals and the symmetry C2v. It moved one electron at a time, tried the neighbouring distances' configurations and orbitals, and tried opposite spins on the two atoms. The other methods ranked up to twelve of its configurations within 2 eV of its lowest, in that basis. Its own lowest few and each of theirs were then run in the triple-zeta basis, where each method gives its lowest. They all start from r²SCAN's orbitals, so they can miss a state that it puts higher or lacks, as where Hartree–Fock would part the two spins further, or slide into another of the same symmetry. No solution's stability was tested, so one may be a saddle point, and too high. For each free atom, up to eight within 2 eV were run in every method. A d-block atom was also run from every high-spin filling of its s and d orbitals, and of their hybrids. Under about 100 eV, Hartree–Fock then made a like search of its own for the pair, and gives the lower of its two results. MP2 and CCSD(T) weren't run on that search's states.", "correlated_methods": "CCSD(T) is unrestricted MP2 in the triple-zeta basis, plus the difference between CCSD(T) and MP2 in the double-zeta one, without its highest empty orbitals. For the pair it's the lowest over the configurations that are lowest in r²SCAN, ωB97M-V or MP2. A run with an amplitude over 0.6 has broken down, and isn't counted, for the pair or for an atom. CCSD(T) also needs the same Hartree–Fock determinant in both bases. So under 100 eV it isn't given where a jump in the difference between their MP2 correlation energies suggests otherwise, as at about 0.2% of points. MP2 and CCSD(T) correlate the outer 36 of the 102 electrons, and are given only at distances where a gap still lies between those and the rest. In MP2 tests of four heavy pairs that freeze shallow shells, that raised the repulsion by up to 4% at 20 to 110 eV, and by up to 16% at a few eV.", "formulas": "ZBL, Kr–C and Molière aren't calculations of this pair. They're the general screened Coulomb formulas that simulators of sputtering and implantation use, with the last two on Firsov's screening length, as in SDTrimSP's manual (Mutzke et al., report IPP 2019-02).", "numerical_checks": "A sample of 89 pairs was searched again, about twice as widely. Atoms with open d shells are the hardest to search, and there is one such atom in 39 of those pairs, and two in 14. Of the sample's 1845 distances, the second search was over 0.05 eV lower at 5 (at worst by 0.08 eV, for Mg–La at 2.2 Å, or 4% of its energy of 2.11 eV), and the first at 4 (at worst by 0.12 eV, for Br–Zr at 2 Å, or 7.1% of its energy of -1.67 eV). At 24 test geometries of 12 pairs, a much finer grid, exact integrals on the same density, and dropping fewer nearly dependent functions each moved r²SCAN's repulsion by at most 0.004 eV, and at most 0.7%.", "lab_check": "This sort of pair hasn't been checked against measurements, which we have only for pairs of noble gases. Pairs of noble gases missed our check against 26 curves of 14 pairs, which were fitted to the scattering of fast beams between 1954 and 1974, and mostly come from one review (Leonas, Sov. Phys. Usp. 15, 266 (1973)). At the middles of those curves, from 0.4 to 78 eV, r²SCAN's closest approach is off by a mean 5.4% (the mark was 5%, the signed mean is +3.7% and the worst 13%), CCSD(T)'s by 5.4% and the ZBL formula's by 9.7%. In its changes between pairs, of a mean 0.61 Å, r²SCAN is off by 21% (the mark was a third), with the right sign in 219 of the 222 over 0.1 Å.", "doubts": ["All the methods lack spin–orbit coupling, which is strong in W. In rough tests of six pairs with W, Pt, Pb or Bi (smeared r²SCAN without spin, in the double-zeta basis), it raised the repulsion by 8 to 48% at 2 to 5 eV, and moved it by up to 5% near 35 eV, and by at most 0.6% over 200 eV. So the last few eV are probably too low, and the free atom's spin needn't be the real one's.", "Some of these results are doubtful; see the notes after them."], "free_atoms_in_r²SCAN": {"Ni": {"spin": 2, "highest_filled_level_eV": -5.01}, "W": {"spin": 6, "highest_filled_level_eV": -4.3}}, "energies_eV": [{"distance_Å": 0.35, "r²SCAN": 7391.0, "LDA": 7373.7, "PBE0": 7386.7, "ωB97M-V": 7390.3, "Hartree–Fock": 7394.8, "MP2": 7394.2, "CCSD(T)": 7394.2, "ZBL": 8155.3, "Kr–C": 7492.2, "Molière": 8433.5}, {"distance_Å": 0.4, "r²SCAN": 4974.4, "LDA": 4961.3, "PBE0": 4971.1, "ωB97M-V": 4973.9, "Hartree–Fock": 4975.2, "ZBL": 5636.1, "Kr–C": 5141.2, "Molière": 6051.1}, {"distance_Å": 0.45, "r²SCAN": 3464.2, "LDA": 3453.4, "PBE0": 3461.9, "ωB97M-V": 3464.3, "Hartree–Fock": 3466.4, "ZBL": 4004.6, "Kr–C": 3622.1, "Molière": 4435.5}, {"distance_Å": 0.5, "r²SCAN": 2479.9, "LDA": 2470.9, "PBE0": 2478.3, "ωB97M-V": 2480.4, "Hartree–Fock": 2482.8, "ZBL": 2910.1, "Kr–C": 2608.1, "Molière": 3302.7}, {"distance_Å": 0.6, "r²SCAN": 1325.2, "LDA": 1318.8, "PBE0": 1324.8, "ωB97M-V": 1326.6, "Hartree–Fock": 1330.1, "ZBL": 1619.5, "Kr–C": 1424.7, "Molière": 1893.2}, {"distance_Å": 0.7, "r²SCAN": 715.1, "LDA": 710.3, "PBE0": 714.9, "ωB97M-V": 716.1, "Hartree–Fock": 718.7, "MP2": 714.6, "CCSD(T)": 715.1, "ZBL": 950.0, "Kr–C": 820.6, "Molière": 1119.3}, {"distance_Å": 0.8, "r²SCAN": 397.5, "LDA": 393.8, "PBE0": 397.6, "ωB97M-V": 398.3, "Hartree–Fock": 401.2, "MP2": 395.7, "CCSD(T)": 396.5, "ZBL": 579.5, "Kr–C": 491.3, "Molière": 676.1}, {"distance_Å": 0.9, "r²SCAN": 229.1, "LDA": 225.9, "PBE0": 229.3, "ωB97M-V": 229.8, "Hartree–Fock": 233.4, "MP2": 227.0, "CCSD(T)": 228.0, "ZBL": 364.5, "Kr–C": 302.5, "Molière": 415.1}, {"distance_Å": 1.0, "r²SCAN": 135.0, "LDA": 132.0, "PBE0": 135.3, "ωB97M-V": 135.6, "Hartree–Fock": 140.2, "MP2": 132.7, "CCSD(T)": 134.1, "ZBL": 235.3, "Kr–C": 190.1, "Molière": 258.0}, {"distance_Å": 1.1, "r²SCAN": 80.01, "LDA": 77.0, "PBE0": 80.41, "ωB97M-V": 80.61, "Hartree–Fock": 86.1, "MP2": 77.56, "CCSD(T)": 79.42, "ZBL": 155.3, "Kr–C": 121.4, "Molière": 162.0}, {"distance_Å": 1.2, "r²SCAN": 47.17, "LDA": 44.2, "PBE0": 47.69, "ωB97M-V": 47.83, "Hartree–Fock": 54.13, "MP2": 44.42, "CCSD(T)": 46.85, "ZBL": 104.6, "Kr–C": 78.46, "Molière": 102.6}, {"distance_Å": 1.3, "r²SCAN": 27.49, "LDA": 24.57, "PBE0": 28.11, "ωB97M-V": 28.23, "Hartree–Fock": 35.21, "MP2": 24.47, "CCSD(T)": 27.35, "ZBL": 71.71, "Kr–C": 51.18, "Molière": 65.39}, {"distance_Å": 1.4, "r²SCAN": 15.55, "LDA": 12.8, "PBE0": 16.34, "ωB97M-V": 16.42, "Hartree–Fock": 24.0, "MP2": 12.6, "CCSD(T)": 15.56, "ZBL": 49.99, "Kr–C": 33.63, "Molière": 41.93}, {"distance_Å": 1.5, "r²SCAN": 8.289, "LDA": 5.654, "PBE0": 9.167, "ωB97M-V": 9.292, "Hartree–Fock": 17.2, "MP2": 5.971, "CCSD(T)": 8.516, "ZBL": 35.38, "Kr–C": 22.24, "Molière": 27.03}, {"distance_Å": 1.6, "r²SCAN": 3.866, "LDA": 1.337, "PBE0": 4.795, "ωB97M-V": 4.957, "Hartree–Fock": 12.66, "MP2": 2.702, "CCSD(T)": 4.293, "ZBL": 25.38, "Kr–C": 14.78, "Molière": 17.5}, {"distance_Å": 1.8, "r²SCAN": -0.425, "LDA": -2.767, "PBE0": 0.502, "ωB97M-V": 0.67, "Hartree–Fock": 6.669, "MP2": -2.503, "ZBL": 13.54, "Kr–C": 6.607, "Molière": 7.422}, {"distance_Å": 2.0, "r²SCAN": -1.788, "LDA": -3.958, "PBE0": -1.014, "ωB97M-V": -0.884, "Hartree–Fock": 3.296, "MP2": -2.488, "CCSD(T)": -1.403, "ZBL": 7.512, "Kr–C": 2.994, "Molière": 3.187}], "closest_approach": {"about": "The turning point of a head-on collision with that energy in the centre-of-mass frame, by interpolating each method's energies.", "values": [{"energy_eV": 1, "distance_Å": {"r²SCAN": 1.706, "LDA": 1.611, "PBE0": 1.763, "ωB97M-V": 1.775, "MP2": 1.643, "ZBL": 2.759, "Kr–C": 2.281, "Molière": 2.278}, "formulas'_errors_in_%_of_r²SCAN's_distance": {"ZBL": 61.7, "Kr–C": 33.7, "Molière": 33.5}, "of_the_methods_but_Hartree–Fock": {"spread_in_%_of_r²SCAN's_distance": 9.6, "against_ZBL": "all stop the atoms closer together"}}, {"energy_eV": 3, "distance_Å": {"r²SCAN": 1.627, "LDA": 1.555, "PBE0": 1.661, "ωB97M-V": 1.668, "MP2": 1.591, "ZBL": 2.333, "Kr–C": 1.999, "Molière": 2.014}, "formulas'_errors_in_%_of_r²SCAN's_distance": {"ZBL": 43.4, "Kr–C": 22.9, "Molière": 23.8}, "of_the_methods_but_Hartree–Fock": {"spread_in_%_of_r²SCAN's_distance": 6.9, "against_ZBL": "all stop the atoms closer together"}}, {"energy_eV": 10, "distance_Å": {"r²SCAN": 1.472, "LDA": 1.433, "PBE0": 1.485, "ωB97M-V": 1.488, "Hartree–Fock": 1.675, "MP2": 1.432, "CCSD(T)": 1.474, "ZBL": 1.901, "Kr–C": 1.697, "Molière": 1.73}, "formulas'_errors_in_%_of_r²SCAN's_distance": {"ZBL": 29.2, "Kr–C": 15.3, "Molière": 17.6}, "of_the_methods_but_Hartree–Fock": {"spread_in_%_of_r²SCAN's_distance": 3.8, "against_ZBL": "all stop the atoms closer together"}}, {"energy_eV": 30, "distance_Å": {"r²SCAN": 1.284, "LDA": 1.267, "PBE0": 1.288, "ωB97M-V": 1.289, "Hartree–Fock": 1.34, "MP2": 1.267, "CCSD(T)": 1.283, "ZBL": 1.549, "Kr–C": 1.427, "Molière": 1.476}, "formulas'_errors_in_%_of_r²SCAN's_distance": {"ZBL": 20.6, "Kr–C": 11.2, "Molière": 15.0}, "of_the_methods_but_Hartree–Fock": {"spread_in_%_of_r²SCAN's_distance": 1.7, "against_ZBL": "all stop the atoms closer together"}}, {"energy_eV": 100, "distance_Å": {"r²SCAN": 1.057, "LDA": 1.052, "PBE0": 1.058, "ωB97M-V": 1.059, "Hartree–Fock": 1.069, "MP2": 1.053, "CCSD(T)": 1.056, "ZBL": 1.212, "Kr–C": 1.144, "Molière": 1.206}, "formulas'_errors_in_%_of_r²SCAN's_distance": {"ZBL": 14.6, "Kr–C": 8.2, "Molière": 14.0}, "of_the_methods_but_Hartree–Fock": {"spread_in_%_of_r²SCAN's_distance": 0.6, "against_ZBL": "all stop the atoms closer together"}}, {"energy_eV": 300, "distance_Å": {"r²SCAN": 0.85, "LDA": 0.848, "PBE0": 0.851, "ωB97M-V": 0.851, "Hartree–Fock": 0.853, "MP2": 0.849, "CCSD(T)": 0.85, "ZBL": 0.944, "Kr–C": 0.902, "Molière": 0.968}, "formulas'_errors_in_%_of_r²SCAN's_distance": {"ZBL": 11.0, "Kr–C": 6.0, "Molière": 13.8}, "of_the_methods_but_Hartree–Fock": {"spread_in_%_of_r²SCAN's_distance": 0.3, "against_ZBL": "all stop the atoms closer together"}}, {"energy_eV": 1000, "distance_Å": {"r²SCAN": 0.645, "LDA": 0.644, "PBE0": 0.645, "ωB97M-V": 0.645, "Hartree–Fock": 0.646, "ZBL": 0.69, "Kr–C": 0.663, "Molière": 0.722}, "formulas'_errors_in_%_of_r²SCAN's_distance": {"ZBL": 6.9, "Kr–C": 2.8, "Molière": 11.9}, "of_the_methods_but_Hartree–Fock": {"spread_in_%_of_r²SCAN's_distance": 0.2, "against_ZBL": "all stop the atoms closer together"}}, {"energy_eV": 3000, "distance_Å": {"r²SCAN": 0.4712, "LDA": 0.4707, "PBE0": 0.4711, "ωB97M-V": 0.4712, "Hartree–Fock": 0.4713, "ZBL": 0.4951, "Kr–C": 0.4783, "Molière": 0.517}, "formulas'_errors_in_%_of_r²SCAN's_distance": {"ZBL": 5.1, "Kr–C": 1.5, "Molière": 9.7}, "of_the_methods_but_Hartree–Fock": {"spread_in_%_of_r²SCAN's_distance": 0.1, "against_ZBL": "all stop the atoms closer together"}}]}, "momentum_transfer_cross_section": {"about": "The classical scattering integral of 1 − cos θ over the impact area, at that energy in the centre-of-mass frame, by our own quadrature. A calculated curve counts only where it's positive, so the pair's attraction is left out. The nuclear stopping is the energy that the moving atom loses to one at rest, integrated over the impact area, and so is that area times half its loss in a head-on collision. It's for the elements' mean masses, and leaves out electronic stopping.", "values": [{"energy_eV": 100, "area_Å²": {"r²SCAN": 3.99, "LDA": 3.94, "PBE0": 3.99, "ωB97M-V": 3.99, "MP2": 3.94, "CCSD(T)": 3.97, "ZBL": 5.34, "Kr–C": 4.7, "Molière": 5.15}, "formulas'_errors_in_%_of_r²SCAN's_area": {"ZBL": 33.9, "Kr–C": 18.0, "Molière": 29.2}, "nuclear_stopping": {"Ni on W": {"energy_in_the_laboratory_eV": 132, "eV_Å²": {"r²SCAN": 193.0, "ZBL": 258.0}}, "W on Ni": {"energy_in_the_laboratory_eV": 413, "eV_Å²": {"r²SCAN": 604.0, "ZBL": 809.0}}}}, {"energy_eV": 300, "area_Å²": {"r²SCAN": 2.64, "LDA": 2.63, "PBE0": 2.64, "ωB97M-V": 2.64, "MP2": 2.64, "CCSD(T)": 2.64, "ZBL": 3.31, "Kr–C": 3.01, "Molière": 3.42}, "formulas'_errors_in_%_of_r²SCAN's_area": {"ZBL": 25.1, "Kr–C": 13.7, "Molière": 29.2}, "nuclear_stopping": {"Ni on W": {"energy_in_the_laboratory_eV": 396, "eV_Å²": {"r²SCAN": 384.0, "ZBL": 480.0}}, "W on Ni": {"energy_in_the_laboratory_eV": 1240, "eV_Å²": {"r²SCAN": 1200.0, "ZBL": 1500.0}}}}, {"energy_eV": 1000, "area_Å²": {"r²SCAN": 1.56, "LDA": 1.56, "PBE0": 1.56, "ωB97M-V": 1.56, "ZBL": 1.83, "Kr–C": 1.69, "Molière": 1.99}, "formulas'_errors_in_%_of_r²SCAN's_area": {"ZBL": 17.3, "Kr–C": 8.2, "Molière": 27.3}, "nuclear_stopping": {"Ni on W": {"energy_in_the_laboratory_eV": 1319, "eV_Å²": {"r²SCAN": 755.0, "ZBL": 885.0}}, "W on Ni": {"energy_in_the_laboratory_eV": 4132, "eV_Å²": {"r²SCAN": 2360.0, "ZBL": 2770.0}}}}, {"energy_eV": 3000, "area_Å²": {"r²SCAN": 0.881, "LDA": 0.879, "PBE0": 0.88, "ωB97M-V": 0.881, "ZBL": 0.98, "Kr–C": 0.912, "Molière": 1.08}, "formulas'_errors_in_%_of_r²SCAN's_area": {"ZBL": 11.3, "Kr–C": 3.5, "Molière": 22.5}, "nuclear_stopping": {"Ni on W": {"energy_in_the_laboratory_eV": 3958, "eV_Å²": {"r²SCAN": 1280.0, "ZBL": 1420.0}}, "W on Ni": {"energy_in_the_laboratory_eV": 12397, "eV_Å²": {"r²SCAN": 4000.0, "ZBL": 4460.0}}}}]}, "electronic_states": {"about": "In r²SCAN. The screening is the energy as a share of the bare nuclei's repulsion. The spin is the excess of electrons with one spin over those with the other, or 2S. Where S² is well over S(S + 1), the determinant mixes several spin states, and its spin needn't be the true ground state's. Other methods' spins are given where their lowest configuration's differs. A dipole is positive if the second atom's end is. The next configuration's energy is over the lowest's, and is given only where one that was run lies within 1 eV. It has to differ in its numbers of σ, π, δ or φ electrons, or of doubly filled orbitals.", "values": [{"distance_Å": 0.35, "screening": 0.0867, "electrons": "36 σ, 42 π, 20 δ, 4 φ", "spin": 2, "S²": 2.02, "highest_filled_level_eV": -5.72, "dipole_D": -2.08, "next_configuration_eV": 0.32, "starts_tried": 10}, {"distance_Å": 0.4, "screening": 0.0667, "electrons": "36 σ, 42 π, 20 δ, 4 φ", "spin": 2, "S²": 2.03, "highest_filled_level_eV": -6.48, "dipole_D": 0.51, "starts_tried": 16}, {"distance_Å": 0.45, "screening": 0.0522, "electrons": "36 σ, 42 π, 20 δ, 4 φ", "spin": 2, "S²": 2.01, "highest_filled_level_eV": -5.36, "dipole_D": 0.47, "starts_tried": 22}, {"distance_Å": 0.5, "screening": 0.0416, "electrons": "36 σ, 42 π, 20 δ, 4 φ", "spin": 2, "S²": 2.02, "highest_filled_level_eV": -4.93, "dipole_D": 0.44, "next_configuration_eV": 0.86, "starts_tried": 23}, {"distance_Å": 0.6, "screening": 0.0266, "electrons": "37 σ, 42 π, 19 δ, 4 φ", "spin": 4, "S²": 6.01, "highest_filled_level_eV": -4.45, "dipole_D": 4.88, "next_configuration_eV": 0.85, "starts_tried": 20}, {"distance_Å": 0.7, "screening": 0.0168, "electrons": "38 σ, 42 π, 18 δ, 4 φ", "spin": 4, "S²": 6.02, "highest_filled_level_eV": -5.08, "dipole_D": 2.47, "spin_in_other_methods": {"Hartree–Fock": 6}, "next_configuration_eV": 0.61, "starts_tried": 24}, {"distance_Å": 0.8, "screening": 0.0107, "electrons": "38 σ, 42 π, 18 δ, 4 φ", "spin": 4, "S²": 6.02, "highest_filled_level_eV": -4.78, "dipole_D": 2.45, "starts_tried": 25}, {"distance_Å": 0.9, "screening": 0.00691, "electrons": "38 σ, 42 π, 18 δ, 4 φ", "spin": 4, "S²": 6.02, "highest_filled_level_eV": -4.64, "dipole_D": 2.48, "next_configuration_eV": 0.92, "starts_tried": 23}, {"distance_Å": 1.0, "screening": 0.00453, "electrons": "38 σ, 42 π, 18 δ, 4 φ", "spin": 4, "S²": 6.03, "highest_filled_level_eV": -4.53, "dipole_D": 2.34, "next_configuration_eV": 0.68, "starts_tried": 23}, {"distance_Å": 1.1, "screening": 0.00295, "electrons": "38 σ, 42 π, 18 δ, 4 φ", "spin": 4, "S²": 6.06, "highest_filled_level_eV": -4.4, "dipole_D": 2.11, "next_configuration_eV": 0.44, "starts_tried": 29}, {"distance_Å": 1.2, "screening": 0.0019, "electrons": "38 σ, 42 π, 18 δ, 4 φ", "spin": 4, "S²": 6.08, "highest_filled_level_eV": -4.22, "dipole_D": 1.98, "next_configuration_eV": 0.22, "starts_tried": 43}, {"distance_Å": 1.3, "screening": 0.0012, "electrons": "38 σ, 42 π, 18 δ, 4 φ", "spin": 4, "S²": 6.06, "highest_filled_level_eV": -4.0, "dipole_D": 1.9, "next_configuration_eV": 0.03, "starts_tried": 33}, {"distance_Å": 1.4, "screening": 0.000729, "electrons": "39 σ, 41 π, 18 δ, 4 φ", "spin": 4, "S²": 6.03, "highest_filled_level_eV": -4.24, "dipole_D": 1.61, "next_configuration_eV": 0.13, "starts_tried": 33}, {"distance_Å": 1.5, "screening": 0.000417, "electrons": "39 σ, 41 π, 18 δ, 4 φ", "spin": 4, "S²": 6.03, "highest_filled_level_eV": -4.13, "dipole_D": 1.51, "next_configuration_eV": 0.27, "starts_tried": 35}, {"distance_Å": 1.6, "screening": 0.000207, "electrons": "39 σ, 41 π, 18 δ, 4 φ", "spin": 4, "S²": 6.03, "highest_filled_level_eV": -4.07, "dipole_D": 1.37, "next_configuration_eV": 0.36, "starts_tried": 37}, {"distance_Å": 1.8, "screening": -2.56e-05, "electrons": "39 σ, 41 π, 18 δ, 4 φ", "spin": 4, "S²": 6.04, "highest_filled_level_eV": -4.0, "dipole_D": 1.01, "next_configuration_eV": 0.43, "starts_tried": 32}, {"distance_Å": 2.0, "screening": -0.00012, "electrons": "39 σ, 41 π, 18 δ, 4 φ", "spin": 4, "S²": 6.1, "highest_filled_level_eV": -4.0, "dipole_D": 0.79, "next_configuration_eV": 0.4, "starts_tried": 36}]}, "convergence_with_the_basis": [{"distance_Å": 0.45, "r²SCAN_eV": {"double_zeta": 3508.9, "triple_zeta": 3464.2, "quadruple_zeta": 3459.6}, "triple_over_quadruple_in_%": 0.1}, {"distance_Å": 0.9, "r²SCAN_eV": {"double_zeta": 233.5, "triple_zeta": 229.1, "quadruple_zeta": 228.4}, "triple_over_quadruple_in_%": 0.3}, {"distance_Å": 1.3, "r²SCAN_eV": {"double_zeta": 28.07, "triple_zeta": 27.49, "quadruple_zeta": 27.23}, "triple_over_quadruple_in_%": 0.9}, {"distance_Å": 1.6, "r²SCAN_eV": {"double_zeta": 4.071, "triple_zeta": 3.866, "quadruple_zeta": 3.818}, "triple_over_quadruple_in_%": 1.3}], "against_VASP": {"about": "How close VASP's PAW files can come. These are other runs than those above: r²SCAN without spin and with Fermi smearing of 0.3 eV, for the pair and its atoms, so that both codes treat spin and occupations alike. The values are free energies. VASP had its PBE-made files, a cubic box of 11 Å and the stated cutoff. Its error is against PySCF with all electrons, and includes those of its frozen cores, its overlapping spheres, its cutoff and its box, and that of PySCF's basis. The box's reached 3.5% in tests with Cs, at 3 eV. VASP's error is given as a percentage only where the all-electron repulsion is over 3 eV. A null is a run that didn't converge or finish, as VASP's may not where its spheres overlap far.", "values": [{"distance_Å": 1.0, "all_electrons_eV": 132.6, "VASP_eV": {"Ni and W at 400 eV": 56.26, "Ni_pv and W_sv at 400 eV": 165.5, "Ni_sv_GW and W_sv_GW at 900 eV": 158.2}, "error_in_%": {"Ni and W at 400 eV": -57.6, "Ni_pv and W_sv at 400 eV": 24.8, "Ni_sv_GW and W_sv_GW at 900 eV": 19.3}}, {"distance_Å": 1.1, "all_electrons_eV": 77.41, "VASP_eV": {"Ni and W at 400 eV": 33.84, "Ni_pv and W_sv at 400 eV": 95.4, "Ni_sv_GW and W_sv_GW at 900 eV": 89.08}, "error_in_%": {"Ni and W at 400 eV": -56.3, "Ni_pv and W_sv at 400 eV": 23.3, "Ni_sv_GW and W_sv_GW at 900 eV": 15.1}}, {"distance_Å": 1.2, "all_electrons_eV": 44.42, "VASP_eV": {"Ni and W at 400 eV": 20.36, "Ni_pv and W_sv at 400 eV": 54.68, "Ni_sv_GW and W_sv_GW at 900 eV": 49.06}, "error_in_%": {"Ni and W at 400 eV": -54.2, "Ni_pv and W_sv at 400 eV": 23.1, "Ni_sv_GW and W_sv_GW at 900 eV": 10.5}}, {"distance_Å": 1.3, "all_electrons_eV": 24.66, "VASP_eV": {"Ni and W at 400 eV": 12.09, "Ni_pv and W_sv at 400 eV": 31.1, "Ni_sv_GW and W_sv_GW at 900 eV": 26.35}, "error_in_%": {"Ni and W at 400 eV": -51.0, "Ni_pv and W_sv at 400 eV": 26.1, "Ni_sv_GW and W_sv_GW at 900 eV": 6.9}}, {"distance_Å": 1.4, "all_electrons_eV": 12.85, "VASP_eV": {"Ni and W at 400 eV": 6.542, "Ni_pv and W_sv at 400 eV": 17.18, "Ni_sv_GW and W_sv_GW at 900 eV": 13.49}, "error_in_%": {"Ni and W at 400 eV": -49.1, "Ni_pv and W_sv at 400 eV": 33.7, "Ni_sv_GW and W_sv_GW at 900 eV": 5.0}}, {"distance_Å": 1.5, "all_electrons_eV": 5.775, "VASP_eV": {"Ni and W at 400 eV": 2.632, "Ni_pv and W_sv at 400 eV": 8.661, "Ni_sv_GW and W_sv_GW at 900 eV": 6.073}, "error_in_%": {"Ni and W at 400 eV": -54.4, "Ni_pv and W_sv at 400 eV": 50.0, "Ni_sv_GW and W_sv_GW at 900 eV": 5.2}}, {"distance_Å": 1.6, "all_electrons_eV": 1.514, "VASP_eV": {"Ni and W at 400 eV": -0.045, "Ni_pv and W_sv at 400 eV": 3.287, "Ni_sv_GW and W_sv_GW at 900 eV": 1.678}}, {"distance_Å": 1.8, "all_electrons_eV": -2.572, "VASP_eV": {"Ni and W at 400 eV": -2.94, "Ni_pv and W_sv at 400 eV": -2.111, "Ni_sv_GW and W_sv_GW at 900 eV": -2.509}}, {"distance_Å": 2.0, "all_electrons_eV": -3.812, "VASP_eV": {"Ni and W at 400 eV": -3.864, "Ni_pv and W_sv at 400 eV": -3.698, "Ni_sv_GW and W_sv_GW at 900 eV": -3.777}}, {"distance_Å": 2.2, "all_electrons_eV": -3.831, "VASP_eV": {"Ni and W at 400 eV": -3.804, "Ni_pv and W_sv at 400 eV": -3.78, "Ni_sv_GW and W_sv_GW at 900 eV": -3.8}}, {"distance_Å": 2.4, "all_electrons_eV": -3.371, "VASP_eV": {"Ni and W at 400 eV": -3.329, "Ni_pv and W_sv at 400 eV": -3.333, "Ni_sv_GW and W_sv_GW at 900 eV": -3.343}}]}, "notes_on_the_results": {"doubts": ["The free Ni atom was run several times, for different pairs, and ended in determinants within 0.001 eV of each other, which differ in how its open shell is filled. Their highest filled levels run from -5.02 to -4.99 eV, so that level is unsure by 0.6%.", "CCSD(T) isn't given at 1.8 Å, where it probably missed its lowest state.", "At 0.7, 0.9, 1, 1.1, 1.2, 1.6, 2 Å a coupled-cluster amplitude is over 0.25, so one determinant describes the pair poorly, and MP2 and CCSD(T) are less sure there.", "At 1.3, 1.4, 1.5, 1.6 Å MP2 is over 1.5 eV and over 10% from CCSD(T), so its second order isn't enough there."]}, "run_times": ["a free atom's levels in PySCF, in r²SCAN and then Hartree–Fock, to choose its frozen core, 2 runs (1 atoms): 14 to 18 s each on 16 vCPUs (AMD EPYC).", "all-electron runs of a free atom in PySCF: a search of its configurations in r²SCAN, and then LDA, PBE0, ωB97M-V, Hartree–Fock, MP2 and CCSD(T), 2 runs (1 atoms): 80 to 366 s each on 16 vCPUs (AMD EPYC, Intel Xeon).", "all-electron runs of the pair at each distance in PySCF: a search of its configurations in r²SCAN, and then LDA, PBE0, ωB97M-V, Hartree–Fock, MP2 and CCSD(T) (2 atoms): 16,548 s on 32 vCPUs (AMD EPYC).", "a search of the pair's configurations, in all-electron Hartree–Fock in PySCF (2 atoms): 3,433 s on 32 vCPUs (AMD EPYC).", "all-electron runs of a free atom in PySCF, from each high-spin filling of its s and d orbitals: r²SCAN, LDA, PBE0, ωB97M-V, Hartree–Fock, MP2 and CCSD(T), 2 runs (1 atoms): 100 to 236 s each on 16 vCPUs (AMD EPYC, Intel Xeon).", "all-electron r²SCAN single points without spin in PySCF, of the pair and its atoms (2 atoms): 590 s on 16 vCPUs (Intel Xeon)."]}